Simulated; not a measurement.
{"formula": "PbI2", "space_group": "R-3m", "property": "refractive index and optical absorption", "method": {"name": "r²SCAN+rVV10 by independent particles, moved to HSE06's gap, without excitons, local fields, phonons or spin–orbit coupling", "program": "dft", "known_error": "In our tests on 54 crystals with direct gaps over 1.2 eV, it missed the refractive index measured below the gap by 3% on average, while Abbe numbers were about a quarter too high, and absorption near the edge was often only half the measured."}, "notes": ["Local fields would lower the index and the absorption most for light polarised perpendicular to its layers. In our tests on four layered semiconductors, that index less the one within the layers was 0.2 to 0.6 too high, so a large birefringence may be half the real one, and a small one many times too small or of the wrong sign. If p, d or f levels of Pb and I form a band edge, spin–orbit coupling mixes them, which can brighten a weak or forbidden transition, though not one that parity forbids, and can shrink the spread between polarisations.", "The onsets share the error of HSE06's gap. In our tests on ten halides of Tl or Pb, HSE06 without spin–orbit coupling missed the measured gap by 0.3 eV on average, either way.", "In our tests on five halides of Tl or Pb, HSE06's gap with the coupling was 0.4 to 1.0 eV narrower than the measured one.", "The remaining notes are on the crystal's structure and ground state.", "Without spin–orbit coupling, the gap in r²SCAN+rVV10 of a halide of Tl or Pb is typically about 10% too narrow.", "With spin–orbit coupling a gap in r²SCAN+rVV10 is usually too narrow, so it needn't be nearer the real one than the gap without."], "caution": "Some of these results are doubtful; see the notes after them.", "structure": {"cell": {"a": 4.561, "c": 42.442}, "sites": [["Pb", "6c", 0, 0, 0.0831], ["I", "6c", 0, 0, 0.2059], ["I", "6c", 0, 0, 0.3721]], "relaxed_in": "r²SCAN+rVV10", "starting_structure": "a calculated one from the Materials Project"}, "values": {"refractive_index_at_long_wavelengths": 2.45, "electronic_permittivity": 6.02, "refractive_index_at_589_nm": 2.65, "refractive_index_at_589_nm_by_polarisation": {"across c": 2.67, "along c": 2.61}, "birefringence_at_long_wavelengths": 0.041, "birefringence_at_589_nm": 0.059, "abbe_number": 9.8, "onset_of_direct_absorption_at_1_per_μm_eV": 3.25, "onset_above_band_gap_eV": 0.31, "onset_of_direct_absorption_at_10_per_μm_eV": 3.77, "direct_absorption_at_589_nm_per_μm": 0, "efficiency_of_an_ideal_solar_cell_0.5_μm_thick_by_direct_absorption_percent": 3.1}, "measured": ["Measured on PbI2 (P-3m1): electronic permittivity 6.1 (in the basal plane, infrared reflectivity).", "Measured on PbI2 (P-3m1): electronic permittivity 7.2 (single crystal, in the basal plane, 300 K, spectroscopic ellipsometry).", "Measured on PbI2 (P-3m1): refractive index 2.7.", "Measured on PbI2 (P-3m1): refractive index 2.8 (at 589 nm, in the basal plane).", "Measured on PbI2 (P-3m1): refractive index 2.13 (at 589 nm, along c)."], "ground_state": {"method": "r²SCAN+rVV10", "program": "dft", "energy_above_hull_meV_per_atom": 0, "magnetic_order": "none"}, "notes_on_the_results": {"notes": ["Every transition is moved up by 0.35 eV, which makes the least direct gap 2.94 eV, as in HSE06. That is also its band gap.", "The transition across r²SCAN+rVV10's least direct gap, at Γ, is weak: its Kane energy 2|p|²/m is 0.82 eV, as a mean over polarisations (0.00 across c and 2.4 along c). The first transition at that point whose mean Kane energy is 1 eV or more lies 0.81 eV higher.", "Direct absorption that is under 1 per μm, but can still matter in a thick piece, begins at the least direct gap of 2.94 eV.", "Some polarisation reaches 1 per μm at 3.02 eV, and at 3.39 eV all of them do, a spread of 0.38 eV. By axis, it is first reached at 3.39 eV across c and 3.02 eV along c.", "Up to 10 eV, the mean ε₂, smoothed by 0.1 eV, has peaks of 18 at 4.9 eV, 1.8 at 7.3 eV and 4.5 at 8.5 eV.", "Sunlight (AM1.5G) offers 2.2 mA/cm² above the band gap of 2.94 eV, of which a film 500 nm thick on a mirror, with no reflection at its front, absorbs 1.3. With only the radiative loss of a perfect absorber with that gap, a film's efficiency would be 3.1%.", "Spin–orbit coupling, which is left out, narrows the least direct gap by 0.88 eV, and may move the onsets by as much. The absorption at 589 nm could then be much stronger. The Abbe number would be lower, with the edge so near to blue light. A solar cell's efficiency could be far from this one."]}, "run_times": {"this_property": ["HSE06 single point with band energies (6 atoms, 49 k-points, bands at 4 k-points): 23 s on 16 vCPUs (Intel Xeon).", "r²SCAN+rVV10 single point with independent-particle optics (6 atoms, 100 k-points, 91 bands, k·p interpolation between the k-points): 30 s on 4 vCPUs (AMD EPYC).", "r²SCAN+rVV10 single point with independent-particle optics (6 atoms, 100 k-points, 1 k-point for the optics, 17 empty bands): 17 s on 4 vCPUs (AMD EPYC).", "Together these used 9.3 vCPU-minutes."]}}